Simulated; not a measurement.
{"formula": "C8H10Cl3PTi", "space_group": "P-1", "property": "refractive index and optical absorption", "method": {"name": "r²SCAN+rVV10 by independent particles, moved to HSE06's gap, without excitons, local fields, phonons or spin–orbit coupling", "program": "dft", "known_error": "In our tests on three crystals of molecules or rare-gas atoms the refractive index was 6 to 9% too high, partly because their relaxed cells are denser than the measured ones."}, "notes": ["The onsets rest on HSE06's gap, which is too narrow in such crystals, and leave out excitons, which lower a real edge and so take back much of that error, or reverse it. In our two tests, that gap lay 0.3 and 0.4 eV above the measured edge of absorption.", "Coordinates of k are in the reciprocal axes of the conventional cell.", "The remaining notes are on the crystal's structure and ground state.", "In a crystal of molecules, the gap in r²SCAN+rVV10 was typically 35 to 45% narrower than by G₀W₀ in our tests."], "structure": {"cell": {"a": 6.643, "b": 6.902, "c": 12.78, "alpha": 102.96, "beta": 93.1, "gamma": 108.57}, "sites": [["Ti", "2i", 0.2301, 0.0661, 0.2031], ["C", "2i", 0.0095, 0.7307, 0.2371], ["C", "2i", 0.03, 0.2737, 0.874], ["C", "2i", 0.0777, 0.3363, 0.5836], ["C", "2i", 0.1561, 0.2904, 0.6869], ["C", "2i", 0.1514, 0.8091, 0.4606], ["C", "2i", 0.1512, 0.7417, 0.0731], ["C", "2i", 0.2236, 0.7521, 0.2681], ["C", "2i", 0.3041, 0.761, 0.3816], ["P", "2i", 0.3777, 0.7589, 0.1587], ["H", "2i", 0.0825, 0.5005, 0.6018], ["H", "2i", 0.184, 0.2837, 0.9121], ["H", "2i", 0.1614, 0.9741, 0.4719], ["H", "2i", 0.1863, 0.3206, 0.5236], ["H", "2i", 0.1541, 0.7497, -0.0105], ["H", "2i", 0.1962, 0.1453, 0.6672], ["H", "2i", 0.2006, 0.7906, 0.5396], ["H", "2i", 0.3035, 0.4167, 0.7293], ["H", "2i", 0.3167, 0.6063, 0.3817], ["H", "2i", 0.4663, 0.8757, 0.4066], ["Cl", "2i", 0.0527, 0.8223, 0.7854], ["Cl", "2i", 0.4059, 0.2304, 0.0861], ["Cl", "2i", 0.4362, 0.2493, 0.3607]], "relaxed_in": "r²SCAN+rVV10", "starting_structure": "a measured one from the Crystallography Open Database"}, "values": {"refractive_index_at_long_wavelengths": 1.91, "electronic_permittivity": 3.63, "refractive_index_at_589_nm": 1.98, "refractive_index_at_589_nm_by_polarisation": {"at 51° from c": 1.93, "at 39° from c": 1.98, "at 33° from a": 2.03}, "birefringence_at_long_wavelengths": 0.078, "birefringence_at_589_nm": 0.103, "abbe_number": 15, "onset_of_direct_absorption_at_1_per_μm_eV": 3.18, "onset_above_band_gap_eV": 0.02, "onset_of_direct_absorption_at_10_per_μm_eV": 3.62, "direct_absorption_at_589_nm_per_μm": 0, "efficiency_of_an_ideal_solar_cell_0.5_μm_thick_by_direct_absorption_percent": 2.9}, "ground_state": {"method": "r²SCAN+rVV10", "program": "dft", "energy_above_hull_meV_per_atom": 96, "magnetic_order": "none"}, "notes_on_the_results": {"notes": ["Every transition is moved up by 0.90 eV, which makes the least direct gap 3.18 eV, as in HSE06. That is also its band gap, to within 0.02 eV.", "The transition across r²SCAN+rVV10's least direct gap, at a point near k = (−0.4, 0.08, 0.25), is weak: its Kane energy 2|p|²/m is 0.10 eV, as a mean over polarisations. The first transition at that point whose mean Kane energy is 1 eV or more lies 1.64 eV higher.", "Some polarisation reaches 1 per μm at 3.18 eV, and at 3.35 eV all of them do, a spread of 0.17 eV. The first polarisation lies at 34° from b and the last at 55° from c, 88° apart.", "Up to 10 eV, the mean ε₂, smoothed by 0.1 eV, has 5 peaks, of which the lowest in energy and the most prominent are 1.4 at 3.7 eV, 3.9 at 4.9 eV, 2.9 at 5.9 eV and 3.8 at 7.8 eV.", "Sunlight (AM1.5G) offers 1.2 mA/cm² above the band gap of 3.16 eV, of which a film 500 nm thick on a mirror, with no reflection at its front, absorbs 1.1. With only the radiative loss of a perfect absorber with that gap, a film's efficiency would be 2.9%."]}, "run_times": {"this_property": ["HSE06 single point with band energies (46 atoms, 24 k-points, bands at 7 k-points): 39 s on 32 vCPUs (Intel Xeon).", "r²SCAN+rVV10 single point with independent-particle optics (46 atoms, 36 k-points, 212 bands, k·p interpolation between the k-points): 34 s on 16 vCPUs (AMD EPYC).", "r²SCAN+rVV10 single point with independent-particle optics (46 atoms, 36 k-points, 1 k-point for the optics, 72 empty bands): 26 s on 16 vCPUs (AMD EPYC).", "Together these used 37 vCPU-minutes."]}}